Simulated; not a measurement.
{"formula": "Cs2La10Co2I17", "space_group": "C2/m", "property": "effective masses", "method": {"name": "r²SCAN+rVV10 without spin–orbit coupling or phonons, as the bare bands' conductivity masses, averaged over each edge's carriers at 300 K", "program": "The DFT code and BoltzTraP2 26.3.1", "known_error": "We have no test on magnets or on bands as narrow as its holes', whose masses depend strongly on the functional, and whose real carriers often hop as small polarons."}, "notes": ["A carrier's mass is the harmonic mean over directions.", "The distance to the next band is the least at one k-point, among the states within 0.1 eV of the edge.", "The moments are held in their order, which a real crystal may have lost at 300 K. Another order, even of nearly the same energy, can halve or double a heavy mass.", "Values are capped at 50 mₑ. A heavier mass is only rough, and the interpolation's noise can make it far too light.", "The remaining notes are on the crystal's structure and ground state.", "r²SCAN+rVV10 can choose the wrong magnetic order, or give one to a crystal that really has none."], "caution": "Some of these results are doubtful; see the notes after them.", "values": {"electron_mass_mₑ": 2.5, "electron_masses_by_direction_mₑ": {"along [10−1]": 2.0, "at 19° from [101]": 2.7, "along b": 2.9}, "electron_density_of_states_mass_mₑ": 1.6, "effective_density_of_conduction_states_at_300_K_per_cm3": 5.2e+19, "distance_to_the_next_conduction_band_of_its_spin_eV": 0.09, "hole_mass_mₑ": 5.1, "hole_masses_by_direction_mₑ": {"along b": 2.7, "along a": 4.7, "normal to the ab plane": "over 50"}, "hole_density_of_states_mass_mₑ": 4.0, "effective_density_of_valence_states_at_300_K_per_cm3": 2e+20, "distance_to_the_next_valence_band_of_its_spin_eV": 0.23}, "structure": {"cell": {"a": 13.892, "b": 19.122, "c": 9.675, "beta": 94.78}, "sites": [["Cs", "4g", 0, 0.3303, 0], ["La", "4i", 0.0722, 0, 0.665], ["La", "4i", 0.2005, 0, 0.1994], ["La", "4i", 0.3349, 0, 0.5629], ["La", "8j", 0.1393, 0.1545, 0.431], ["Co", "4i", 0.1502, 0, 0.4262], ["I", "2a", 0, 0, 0], ["I", "4i", 0.2863, 0, 0.8776], ["I", "4i", 0.4382, 0, 0.2724], ["I", "8j", 0.0724, 0.1735, 0.7423], ["I", "8j", 0.1393, 0.3313, 0.4165], ["I", "8j", 0.2257, 0.1677, 0.1379]], "relaxed_in": "r²SCAN+rVV10", "starting_structure": "a calculated one from the Open Quantum Materials Database"}, "ground_state": {"method": "r²SCAN+rVV10", "program": "dft", "energy_above_hull_meV_per_atom": 0, "magnetic_order": "antiferromagnetic"}, "notes_on_the_results": {"notes": ["Holes: 2.70 mₑ along b, 4.68 along a and 250 normal to the ab plane, with a harmonic mean of 5.10. Their density-of-states mass, with all bands and valleys, is 4.01 mₑ. At the edge's own wavevector, the next band of its spin lies 0.41 eV lower. Among the states within 0.1 eV of the edge, that vertical distance falls to about 0.23 eV.", "The gap of these bands, 0.13 eV, is well under HSE06's, 0.39, so their edges may be other states than the real ones, or have other shapes.", "The real crystal may be a metal, without these band edges.", "The magnetic cell is twice as large as the crystal's primitive cell. That folds the bands, so the next band can be the same one, brought from another wavevector.", "The remaining notes are on the crystal's structure and ground state.", "The ground state's band edges weren't searched for again with spin–orbit coupling, so its gap with that may be too wide.", "In r²SCAN+rVV10, a gap as narrow as this crystal's is often half the real one, or less."]}, "run_times": {"this_property": ["r²SCAN+rVV10 single point with band energies, 8 runs (62 atoms, 48 k-points, spin-polarised): from 5.8 min (bands at 1 k-point) to 70 min (bands at 160 k-points) on 16 vCPUs (Intel Xeon), summing to 4.5 h.", "BoltzTraP2, band interpolation and Boltzmann transport (62 atoms, 30 bands, 142 irreducible k-points): 3 s on 4 vCPUs (AMD EPYC).", "Together these used 73 vCPU-hours."]}}